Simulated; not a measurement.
{"material": "amorphous B₅₁Al₂₉Si₂₀ oxide", "nominal_atomic_percent": {"Al": 11.15, "B": 19.62, "O": 61.54, "Si": 7.69}, "how_its_cells_were_made": "The learned potential PET-MAD-S 1.6 cooled 6 melts of about 99 atoms (starting temperature 3500 to 4300 K) at 95 to 120 K/ps, with its pressure corrected to DFT's, to 45% of their starting temperature, and then to 300 K in a few ps. VASP, in r²SCAN+rVV10 without spin, then relaxed each glass's atoms and volume at 0 K. Springs kept the hot anions from pairing. So fast a quench leaves more disorder than a real glass has, and the composition may really crystallise or unmix.", "cell": "Number 2 of 6. One cell's values scatter about the glass's.", "atoms_in_the_cell": {"Al": 11, "B": 19, "O": 59, "Si": 7}, "structure": {"method": "A learned potential's quench, last relaxed in r²SCAN+rVV10 by our DFT code.", "cubic_cell_side_angstrom": 10.569, "positions_angstrom": {"Al": [[2.57, 2.84, 6.02], [8.24, 4.77, 2.15], [3.19, 2.75, 2.82], [9.48, 2.41, 8.59], [7.1, 9.33, 3.81], [1.1, 4.45, 4.26], [8.3, 7.72, 5.64], [2.81, 0.86, 8.72], [5.25, 10.05, 10.31], [5.66, 6.91, 9.05], [5.75, 2.98, 6.52]], "B": [[3.67, 8.82, 1.87], [1.19, 4.24, 9.42], [0.12, 8.43, 1.56], [5.41, 1.87, 9.03], [10.0, 9.07, 3.7], [2.65, 7.17, 6.21], [4.2, 9.09, 7.91], [1.88, 1.4, 0.73], [9.31, 6.8, 7.94], [3.13, 5.65, 8.21], [3.54, 0.6, 4.6], [6.0, 1.05, 4.39], [7.7, 4.75, 7.94], [5.89, 8.21, 6.53], [10.22, 6.42, 2.85], [3.87, 4.91, 5.66], [8.15, 0.02, 9.79], [1.72, 8.92, 7.83], [10.04, 2.92, 5.9]], "O": [[4.82, 0.27, 4.29], [6.67, 8.54, 5.44], [4.15, 7.55, 1.98], [2.58, 1.78, 7.34], [6.05, 5.93, 2.42], [5.67, 2.87, 9.93], [9.2, 3.68, 5.09], [7.08, 4.22, 6.6], [4.61, 3.7, 2.78], [8.05, 6.15, 5.09], [9.73, 3.89, 1.96], [3.31, 6.03, 6.68], [0.41, 8.74, 0.28], [9.28, 7.79, 7.02], [8.92, 6.32, 2.47], [4.06, 6.17, 8.96], [8.05, 3.54, 8.78], [8.89, 1.12, 9.53], [3.1, 1.92, 4.47], [0.54, 8.93, 4.46], [0.49, 7.24, 2.11], [10.04, 9.35, 2.36], [6.35, 7.35, 7.44], [6.13, 7.26, 0.13], [1.85, 7.77, 7.15], [0.79, 3.13, 5.51], [2.73, 7.56, 4.92], [4.96, 5.37, 4.85], [0.26, 3.42, 8.94], [7.15, 4.23, 3.72], [2.04, 4.9, 8.48], [8.78, 5.56, 7.68], [2.69, 4.48, 5.0], [1.64, 3.7, 2.74], [6.6, 5.23, 8.87], [0.19, 5.84, 3.96], [4.18, 3.8, 6.54], [4.49, 0.88, 9.39], [9.92, 7.07, 9.14], [8.79, 8.84, 4.31], [6.86, 0.07, 10.23], [7.11, 0.47, 3.91], [4.89, 8.81, 9.03], [5.9, 1.86, 7.79], [2.66, 10.23, 5.03], [7.34, 4.29, 0.78], [9.61, 2.14, 6.88], [4.64, 8.83, 6.66], [2.58, 9.14, 2.69], [0.64, 1.94, 1.09], [6.56, 8.5, 2.45], [2.9, 9.68, 8.05], [1.32, 4.4, 0.22], [0.6, 9.36, 8.39], [1.9, 0.75, 10.12], [4.24, 9.72, 1.06], [8.71, 9.33, 9.58], [5.96, 2.24, 5.01], [2.96, 1.65, 1.52]], "Si": [[5.54, 4.8, 3.44], [7.9, 4.6, 5.17], [6.88, 3.93, 9.91], [2.15, 8.93, 4.21], [5.76, 7.35, 1.68], [10.15, 8.66, 9.48], [0.59, 3.51, 1.42]]}}, "density": {"method": "The volume that VASP's r²SCAN+rVV10 gave after the learned potential's quench.", "known_error": "It was 4% from the measured density (root mean square) in 45 oxide glasses and dense films.", "g_per_cm3": 2.31}, "thermal_conductivity": {"method": "Calculated by the harmonic theory of Allen and Feldman, in r²SCAN+rVV10 without spin, by our plane-wave PAW DFT code. That relaxed the cell's atoms again at its volume, to 0.003 eV/Å, and found its force constants by perturbation theory, at 500 eV and Γ. They were interpolated to 4×4×4 wavevectors, with the long-ranged forces of the Born charges. A mode's diffusivity sums its couplings to the others by the heat flux, and we gave that sum's delta function a Gaussian's standard deviation of 1.8 meV, which is four spacings of the lower half of the modes. The modes have Bose–Einstein statistics, and the structure is frozen at every temperature. Anharmonicity, the long free paths of sound waves, any electrons' heat and a film's interfaces are left out.", "known_error": "It usually reads low, and it failed its check on films. For about 55 bulk oxide glasses at room temperature, it gave a median 0.8 of the measured value, and 0.65 to 1.1 for eight in ten. About a quarter of those were measured as diffusivities, which we multiplied by our own heat capacities. For 19 oxide and nitride films the median was 0.8 too, but that range was 0.5 to 1.6, and it predicted the changes between one laboratory's films no better than assuming none. In–Zn and In–Ga–Zn oxides read 0.45 to 0.75, and no oxide of Hf or Zr could be checked. Other temperatures are nearly unchecked, and the cold values can be much lower still, as Si₃N₄'s was at 100 K.", "at_300_k_w_per_m_k": 0.801, "along_x_y_and_z_at_300_k_w_per_m_k": [0.827, 0.661, 0.915], "by_temperature_w_per_m_k": {"100 K": 0.383, "150 K": 0.537, "200 K": 0.651, "250 K": 0.736, "300 K": 0.801, "400 K": 0.894, "500 K": 0.956, "600 K": 0.997}}, "dielectric_response": {"method": "Perturbation theory in r²SCAN+rVV10 by our DFT code, on a shifted 2×2×2 mesh, with the ions' part from the harmonic modes at Γ. One soft mode can dominate that part in a cell.", "known_error": "These weren't themselves checked against measurements. In 356 oxide cells both constants were a median 2% above those of a method in VASP, whose static constant erred by about 25% against measured oxides. That one was 1.6 to 1.8 times too high for five of nine films with much La or Zr, and only 0.4 to 0.6 of the four highest measured constants, those of Nb₂O₅, SrTa₂O₆, LaLuO₃ and a bismuth borate.", "electronic_dielectric_constant": 2.34, "static_dielectric_constant": 4.86, "mean_born_charges_e": {"Al": 2.79, "B": 2.22, "O": -1.62, "Si": 3.24}}, "run_times": ["r²SCAN+rVV10 relaxation, perturbation theory with a field and Allen–Feldman sums in our DFT code (96 atoms): 376 s on 16 vCPUs (AMD EPYC)."]}